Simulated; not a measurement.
{"material": "amorphous SiO₂/largely crystalline HfO₂ with an oxide layer of Tm", "family": "dipole layers between amorphous silica and largely crystalline hafnia", "design": {"dopant": "Tm", "codopant": null, "share": 50}, "added_cations_1e14_per_cm2": {"Tm": 7.26}, "method": "Learned potentials made this structure. NEP89 quenched the two films, and PET-MAD relaxed them, and then, with every mass set to 25 u, melted the middle of the stack at 5000 K, held it at 3200 K for 4.5 ps, cooled it to 1400 K in 9 ps and then to 100 K, and relaxed it. r²SCAN in our DFT code at 500 eV (PAW, Γ point, dipole correction) then relaxed it for up to 12 steps, towards 0.12 eV/Å. Atoms tagged 0 stayed where the potentials put them, and those tagged 2 moved as one body. The undoped stacks' and crystalline oxides' values were calculated beforehand in our DFT code, with the same PAW files. A threshold shift is the vacuum step of a blank, which is the same stack with a layer of HfO₂, less this stack's. The learned potential is poor for open 4f shells, so it melted Lu in place of Tm, and only the DFT relaxation tells the two apart. There Tm is trivalent, with its 4f electrons held in the core, so their levels are left out of the gap.", "check_against_measurements": "This method missed its check: for six elements, differences between mean shifts were 0.32 V off, where 0.25 was allowed and predicting no change gives 0.44. That supports a large change's direction, and not its size. The other quantities are unchecked. No measured shift was compared for Tm.", "limits": "There is no silicon channel, gate metal or fixed charge, and the layer was put at the interface by hand. The potentials have no explicit long-range electrostatics. PET-MAD's energies favour large dipoles more than r²SCAN's do, so it probably exaggerates differences between layers. The slab's free faces can set its gap. The melt's height is fixed by an assumed volume for each oxide, which the added thickness mostly repeats.", "note": "This is one small glass. Its step scatters from glass to glass by 0.6 to 1.2 V, depending on the layer, so only the mean of many is a prediction. A state's shares are as our DFT code divides it among the atoms, and another division would give other shares.", "caution": "Some of these results are doubtful; see the notes after them.", "zero_of_the_shifts": "The blank only adds HfO₂ to HfO₂, which should shift nothing, yet its vacuum step lies 0.26 ± 0.05 V from that of the stack with no layer, for an unknown cause. So the zero of these shifts is unsure by about that much, and those from the blank were mostly more negative than the measured ones.", "threshold_shift_of_all_cells_V": {"mean": -0.266, "standard_error": 0.083, "cells": 126, "mean_from_the_stack_with_no_layer": -0.01}, "r2SCAN": {"vacuum_step_hafnia_less_silica_eV": -1.414, "slab_gap_eV": 4.049, "highest_filled_state_shares": {"O": 0.94, "Si": 0.01, "Hf": 0.03, "Tm": 0.03}, "lowest_empty_state_shares": {"O": 0.4, "Si": 0.0, "Hf": 0.6, "Tm": 0.0}, "threshold_shift_V": -0.213, "largest_force_left_eV_per_angstrom": 0.098, "dopants": {"Tm": {"effective_coordination_number": 5.33, "oxygen_bond_angstrom": 2.216, "share_of_its_oxygens_on_Si": 0.46, "share_of_its_oxygens_on_Hf": 0.58}}, "Si_O_Si_bridges": 41, "oxygens_on_one_Si": 14, "O_O_bonds": 0}, "structure_from_the_learned_potentials": {"cell_angstrom": [10.5, 10.5, 29.0], "elements": "O O O Si O Si Si Si O O O O O O Si O Si Si O O O O O O Si O Si O O Si Si Si O Si O O O Si Si O O O O O O O O Si O O O Si O Si O O O O O O Si O Si O Si O Si O Si O Si O O O O O O O Hf O O O O O O Hf Hf Hf O Hf O Hf O O Hf O O O O O O O O O O Hf O O Hf O O O O Hf O Hf Hf O O O O Hf O Hf O O Hf O O O Hf Hf O O Hf Hf Hf Hf O Hf Hf O O Hf O O O Tm O Tm Tm O O O Tm Tm Tm O O O O Tm O Tm", "tags": "10100011111111100111100011000101010111110011101110101110000000100111000011211211212212221111122212121121122211221111222221211221111121222221222111111111111111111111", "positions_angstrom": [[6.939, 8.298, 11.929], [4.009, 0.845, 5.716], [2.936, 1.145, 14.771], [4.506, 9.771, 5.83], [3.148, 3.468, 6.183], [2.521, 4.906, 6.779], [3.379, 4.854, 9.805], [9.292, 2.959, 9.213], [4.71, 0.658, 11.845], [0.312, 4.128, 12.401], [8.134, 2.852, 13.22], [9.416, 7.38, 11.912], [2.057, 4.657, 10.752], [7.326, 6.296, 10.371], [3.694, 8.211, 15.078], [4.399, 2.02, 8.076], [7.486, 9.611, 6.022], [5.207, 2.991, 9.118], [5.462, 2.678, 14.922], [6.134, 1.935, 9.842], [4.846, 9.161, 14.372], [7.993, 0.663, 5.88], [10.472, 0.589, 6.265], [8.596, 8.468, 5.608], [5.892, 0.612, 10.783], [5.981, 4.481, 8.846], [9.773, 7.464, 6.163], [3.448, 8.718, 5.119], [9.188, 4.302, 8.293], [1.794, 0.04, 15.068], [3.411, 1.947, 6.778], [0.643, 0.634, 12.306], [0.634, 7.739, 5.274], [4.309, 3.612, 15.548], [2.069, 1.305, 7.436], [0.739, 9.622, 11.739], [1.36, 7.168, 12.656], [8.07, 7.685, 10.99], [1.061, 3.35, 11.184], [8.395, 2.967, 10.563], [2.666, 6.396, 6.071], [0.243, 10.16, 8.661], [8.726, 8.625, 9.801], [3.998, 3.398, 10.093], [5.158, 4.834, 16.269], [9.349, 5.873, 6.091], [5.824, 9.851, 9.753], [0.47, 7.996, 11.659], [0.703, 7.821, 10.045], [8.902, 1.745, 8.159], [7.251, 0.765, 11.689], [9.834, 4.478, 6.804], [4.492, 5.908, 10.422], [8.314, 1.956, 11.86], [0.316, 2.948, 9.796], [1.863, 9.152, 6.959], [10.144, 7.732, 7.74], [6.03, 9.548, 5.249], [9.42, 3.087, 5.999], [0.948, 4.583, 6.953], [9.185, 1.55, 6.559], [3.348, 5.159, 8.136], [5.925, 6.014, 9.559], [7.209, 9.273, 7.585], [2.166, 7.961, 5.845], [3.763, 6.843, 14.21], [10.199, 8.645, 9.064], [8.243, 4.33, 15.754], [1.078, 0.036, 7.321], [4.611, 9.432, 7.428], [5.838, 8.989, 8.383], [5.655, 7.423, 8.771], [2.952, 4.002, 19.576], [7.214, 5.797, 13.985], [1.73, 4.282, 23.828], [8.29, 4.265, 19.445], [6.784, 7.756, 15.488], [4.169, 0.773, 23.878], [9.76, 0.851, 17.438], [1.157, 0.561, 16.448], [1.765, 2.535, 21.872], [5.524, 2.528, 18.452], [1.729, 0.782, 23.825], [6.982, 7.776, 23.829], [0.283, 9.626, 18.304], [5.606, 4.276, 22.355], [0.358, 4.279, 22.353], [8.275, 6.025, 23.453], [4.233, 8.0, 16.592], [7.262, 2.458, 19.544], [8.38, 6.253, 17.535], [4.684, 7.76, 18.507], [0.454, 4.684, 15.043], [4.172, 4.275, 23.879], [5.606, 0.774, 22.356], [9.419, 0.778, 23.881], [0.566, 0.838, 20.308], [1.767, 9.527, 21.871], [5.882, 0.67, 20.188], [9.422, 4.277, 23.878], [8.427, 0.701, 19.544], [0.896, 7.759, 20.087], [9.738, 2.53, 22.063], [3.417, 3.237, 16.911], [0.493, 4.267, 20.292], [8.273, 9.525, 23.454], [9.743, 9.53, 22.065], [4.49, 2.525, 22.065], [7.364, 9.561, 19.849], [5.802, 4.429, 20.164], [7.016, 6.028, 21.87], [9.741, 6.027, 22.06], [3.418, 6.254, 18.774], [4.558, 4.38, 18.43], [5.853, 7.711, 20.249], [4.643, 0.615, 18.486], [8.272, 2.527, 23.456], [4.491, 9.524, 22.063], [7.018, 9.521, 21.872], [6.981, 4.279, 23.826], [1.731, 7.776, 23.822], [6.568, 9.63, 16.138], [1.767, 6.024, 21.866], [1.68, 5.818, 19.707], [2.812, 1.102, 19.118], [4.492, 6.025, 22.063], [0.355, 0.78, 22.355], [5.004, 0.382, 16.595], [0.516, 2.694, 17.974], [8.429, 7.815, 19.731], [1.662, 9.738, 19.71], [1.538, 2.563, 19.72], [9.423, 7.775, 23.875], [8.134, 2.326, 17.671], [0.358, 7.776, 22.35], [5.61, 7.774, 22.356], [3.022, 6.024, 23.451], [3.021, 2.526, 23.454], [4.171, 7.774, 23.879], [7.272, 6.007, 19.714], [3.023, 9.523, 23.453], [7.015, 2.525, 21.873], [6.978, 0.776, 23.826], [6.962, 5.85, 16.083], [5.96, 6.07, 18.158], [9.7, 1.175, 11.925], [3.535, 9.261, 19.113], [4.873, 0.815, 13.921], [3.128, 3.911, 14.491], [1.444, 2.764, 15.791], [9.492, 4.274, 17.552], [0.714, 0.388, 13.903], [2.256, 8.982, 15.09], [0.486, 5.888, 18.13], [9.125, 4.696, 13.733], [1.921, 5.427, 13.614], [7.662, 2.248, 15.344], [8.447, 9.896, 16.925], [6.121, 9.368, 18.258], [6.939, 0.37, 14.678], [9.756, 2.026, 15.761], [5.934, 7.397, 13.456], [1.613, 1.892, 11.791], [9.882, 7.71, 18.199]]}, "structure_after_r2SCAN": {"cell_angstrom": [10.5, 10.5, 29.0], "elements": "O O O Si O Si Si Si O O O O O O Si O Si Si O O O O O O Si O Si O O Si Si Si O Si O O O Si Si O O O O O O O O Si O O O Si O Si O O O O O O Si O Si O Si O Si O Si O Si O O O O O O O Hf O O O O O O Hf Hf Hf O Hf O Hf O O Hf O O O O O O O O O O Hf O O Hf O O O O Hf O Hf Hf O O O O Hf O Hf O O Hf O O O Hf Hf O O Hf Hf Hf Hf O Hf Hf O O Hf O O O Tm O Tm Tm O O O Tm Tm Tm O O O O Tm O Tm", "tags": "10100011111111100111100011000101010111110011101110101110000000100111000011211211212212221111122212121121122211221111222221211221111121222221222111111111111111111111", "positions_angstrom": [[7.001, 8.364, 11.825], [4.009, 0.845, 5.716], [3.031, 1.202, 14.553], [4.506, 9.771, 5.83], [3.148, 3.468, 6.183], [2.521, 4.906, 6.779], [3.434, 4.846, 9.791], [9.306, 2.958, 9.196], [4.651, 0.725, 11.678], [0.356, 4.133, 12.317], [8.186, 2.96, 13.164], [9.447, 7.318, 11.864], [2.115, 4.647, 10.733], [7.355, 6.288, 10.342], [3.801, 8.277, 14.918], [4.399, 2.02, 8.076], [7.486, 9.611, 6.022], [5.25, 2.999, 9.071], [5.573, 2.759, 14.76], [6.224, 1.938, 9.72], [4.94, 9.208, 14.174], [7.993, 0.663, 5.88], [10.472, 0.589, 6.265], [8.596, 8.468, 5.608], [5.899, 0.663, 10.704], [5.997, 4.501, 8.785], [9.773, 7.464, 6.163], [3.448, 8.718, 5.119], [9.188, 4.302, 8.293], [1.914, 0.101, 14.921], [3.411, 1.947, 6.778], [0.628, 0.628, 12.215], [0.634, 7.739, 5.274], [4.433, 3.703, 15.378], [2.069, 1.305, 7.436], [0.658, 9.638, 11.593], [1.392, 7.262, 12.629], [8.117, 7.674, 10.938], [1.095, 3.339, 11.119], [8.416, 3.004, 10.542], [2.666, 6.396, 6.071], [0.243, 10.16, 8.661], [8.767, 8.628, 9.779], [4.079, 3.405, 10.093], [5.272, 4.941, 16.077], [9.349, 5.873, 6.091], [5.864, 9.858, 9.738], [0.476, 8.006, 11.598], [0.739, 7.776, 9.999], [8.902, 1.745, 8.159], [7.171, 0.887, 11.729], [9.834, 4.478, 6.804], [4.538, 5.901, 10.416], [8.317, 2.014, 11.848], [0.345, 2.952, 9.733], [1.863, 9.152, 6.959], [10.144, 7.732, 7.74], [6.03, 9.548, 5.249], [9.42, 3.087, 5.999], [0.948, 4.583, 6.953], [9.185, 1.55, 6.559], [3.348, 5.159, 8.136], [5.954, 6.013, 9.531], [7.209, 9.273, 7.585], [2.166, 7.961, 5.845], [3.815, 6.901, 14.057], [10.234, 8.642, 9.054], [8.367, 4.459, 15.626], [1.078, 0.036, 7.321], [4.611, 9.432, 7.428], [5.838, 8.989, 8.383], [5.655, 7.423, 8.771], [3.112, 4.117, 19.39], [7.248, 5.821, 13.837], [1.903, 4.398, 23.609], [8.448, 4.388, 19.269], [6.953, 7.839, 15.282], [4.342, 0.889, 23.658], [9.91, 0.957, 17.274], [1.298, 0.664, 16.291], [1.938, 2.651, 21.652], [5.693, 2.632, 18.226], [1.902, 0.898, 23.605], [7.154, 7.892, 23.609], [0.436, 9.75, 18.121], [5.779, 4.392, 22.135], [0.531, 4.395, 22.133], [8.447, 6.141, 23.233], [4.415, 8.053, 16.398], [7.407, 2.588, 19.355], [8.516, 6.376, 17.396], [4.834, 7.864, 18.319], [0.566, 4.773, 14.912], [4.344, 4.391, 23.659], [5.779, 0.89, 22.136], [9.592, 0.894, 23.661], [0.724, 0.964, 20.092], [1.94, 9.643, 21.651], [6.03, 0.782, 19.976], [9.595, 4.393, 23.659], [8.579, 0.823, 19.382], [1.052, 7.873, 19.877], [9.91, 2.646, 21.843], [3.558, 3.319, 16.74], [0.65, 4.384, 20.068], [8.446, 9.641, 23.234], [9.916, 9.646, 21.845], [4.662, 2.641, 21.846], [7.521, 9.683, 19.632], [5.963, 4.525, 19.953], [7.189, 6.144, 21.65], [9.914, 6.143, 21.84], [3.575, 6.358, 18.569], [4.701, 4.483, 18.237], [6.016, 7.823, 20.038], [4.791, 0.727, 18.262], [8.444, 2.643, 23.236], [4.664, 9.64, 21.843], [7.19, 9.637, 21.652], [7.154, 4.395, 23.606], [1.904, 7.892, 23.603], [6.719, 9.698, 15.957], [1.94, 6.14, 21.647], [1.842, 5.933, 19.492], [2.965, 1.204, 18.909], [4.664, 6.141, 21.843], [0.528, 0.896, 22.136], [5.125, 0.455, 16.372], [0.685, 2.81, 17.766], [8.591, 7.942, 19.551], [1.826, 9.864, 19.502], [1.704, 2.678, 19.501], [9.596, 7.891, 23.656], [8.311, 2.449, 17.516], [0.531, 7.892, 22.131], [5.782, 7.89, 22.136], [3.195, 6.14, 23.231], [3.194, 2.642, 23.234], [4.344, 7.89, 23.66], [7.446, 6.132, 19.495], [3.195, 9.639, 23.233], [7.188, 2.641, 21.653], [7.151, 0.892, 23.606], [7.075, 5.96, 15.939], [6.106, 6.17, 17.957], [9.672, 1.184, 11.91], [3.679, 9.362, 18.894], [5.014, 0.878, 13.752], [3.248, 3.977, 14.319], [1.567, 2.834, 15.6], [9.67, 4.402, 17.374], [0.778, 0.327, 13.79], [2.374, 9.044, 15.009], [0.667, 6.02, 17.91], [9.201, 4.815, 13.595], [2.016, 5.474, 13.454], [7.755, 2.358, 15.27], [8.579, 9.989, 16.798], [6.259, 9.48, 18.055], [7.086, 0.469, 14.546], [9.882, 2.114, 15.587], [5.975, 7.398, 13.292], [1.609, 1.87, 11.701], [10.045, 7.836, 18.003]]}, "notes_on_the_results": {"known_limit": "Where our DFT code holds a lanthanide's 4f shell in the core, it uses pslibrary's PAW files with an added f projector. That projector was set by agreement with VASP, so a repeat in VASP isn't wholly independent. "}, "run_times": ["melt and quench of 2 cells with the learned potential PET-MAD, 64 runs (164 atoms): 2,026 to 4,630 s each on 4 vCPUs (AMD EPYC, Intel Xeon).", "r²SCAN relaxation in our DFT code, 127 runs (164 atoms): 117 to 1,345 s each on 16 vCPUs (AMD EPYC, Intel Xeon).", "HSE06 single point in our DFT code, 4 runs (164 atoms): 503 to 930 s each on 16 vCPUs (AMD EPYC, Intel Xeon)."]}